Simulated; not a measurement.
{"formula": "Ce4Ga5Br2", "space_group": "Cmmm", "property": "a calculation that gave no result", "of": {"calculation": "relaxation and ground state"}, "method": {"name": "r²SCAN", "program": "dft"}, "structure": {"cell": {"a": 15.796, "b": 16.795, "c": 4.234}, "sites": [["Ce", "4g", 0.2317, 0, 0], ["Ce", "4i", 0, 0.1344, 0], ["Ce", "8q", 0.1422, 0.3178, 0.5], ["Ga", "4h", 0.0788, 0, 0.5], ["Ga", "8p", 0.2165, 0.1824, 0], ["Ga", "8q", 0.1482, 0.1339, 0.5], ["Br", "4h", 0.3778, 0, 0.5], ["Br", "4i", 0, 0.3288, 0]], "relaxed_in": null, "starting_structure": "a measured one from the Crystallography Open Database"}, "notes_on_the_results": {"notes": ["It was stopped before it finished."]}, "run_times": {"relaxation_and_ground_state": ["r²SCAN single point, 46 runs (spin-polarised): from 2.6 min (22 atoms, 80 k-points, light settings) to 1.8 h (44 atoms, 48 k-points, light settings) on 16 vCPUs (AMD EPYC), summing to 29 h.", "r²SCAN single point, 7 runs (spin-polarised): from 17 min (22 atoms, 180 k-points) to 98 min (44 atoms, 96 k-points) on 32 vCPUs (AMD EPYC), summing to 6.7 h.", "r²SCAN relaxation, stopped by an error (22 atoms, 80 k-points, spin-polarised): 5.1 min on 16 vCPUs (AMD EPYC).", "r²SCAN relaxation, 2 runs (22 atoms, 80 k-points, spin-polarised): 44 min (7 steps) and 74 min (5 steps) on 16 vCPUs (AMD EPYC).", "r²SCAN relaxation, 3 runs (spin-polarised): from 47 min (44 atoms, 45 k-points, 5 steps) to 2.6 h (44 atoms, 45 k-points, 9 steps) on 32 vCPUs (AMD EPYC), summing to 4.3 h.", "r²SCAN single point, with its SCF unconverged, 10 runs (spin-polarised): from 10 min (22 atoms, 180 k-points) to 1.7 h (44 atoms, 45 k-points, light settings) on 16 vCPUs (AMD EPYC), summing to 4.3 h.", "r²SCAN single point, 4 runs (light settings): from 11 s (22 atoms, 80 k-points) to 3.9 min (44 atoms, 48 k-points, spin-polarised) on 16 vCPUs (AMD EPYC), summing to 9.2 min.", "r²SCAN relaxation, with its SCF unconverged, 5 runs (spin-polarised): from 8.7 min (22 atoms, 80 k-points) to 35 min (22 atoms, 192 k-points) on 16 vCPUs (AMD EPYC), summing to 81 min.", "Together these used 939 vCPU-hours."]}}